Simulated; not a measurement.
{"formula": "Ce2GeAt2", "space_group": "P-3m1", "property": "effective masses", "method": {"name": "r²SCAN+rVV10 without spin–orbit coupling or phonons, as the bare bands' conductivity masses, averaged over each edge's carriers at 300 K", "program": "The DFT code and BoltzTraP2 26.3.1"}, "notes": ["A carrier's mass is the harmonic mean over directions.", "The distance to the next band is the least at one k-point, among the states within 0.1 eV of the edge.", "The masses are averaged over magnetic domains.", "Spin–orbit coupling on its heavy atoms can change the masses markedly.", "The moments are held in their order, which a real crystal may have lost at 300 K. Another order, even of nearly the same energy, can halve or double a heavy mass.", "Values are capped at 50 mₑ. A heavier mass is only rough, and the interpolation's noise can make it far too light.", "The remaining notes are on the crystal's structure and ground state.", "Nearly all the compounds of At from which the hull is built are copies of like elements' compounds, so a missing competing phase is likelier than usual.", "r²SCAN leaves the 4f electron of trivalent Ce at the Fermi level, which can make an insulator a metal. A partly filled 4f shell has several states in r²SCAN, and a calculation can end in one that is up to 0.1 eV per atom above the lowest. Spin–orbit coupling, left out unless a result names it, is strong in At. In our r²SCAN tests it raised four astatides' formation energies by 0.2 eV per At atom, lowered KAtF₄'s by as much, and narrowed the astatides' gaps by up to 0.9 eV.", "Beside the open 4f shell of trivalent Ce, Eu or Yb, the gap in r²SCAN+rVV10 usually opens at the 4f levels, and was 4 to 8 times too narrow in our tests on five oxides.", "r²SCAN+rVV10 can choose the wrong magnetic order, or give one to a crystal that really has none."], "caution": "Some of these results are doubtful; see the notes after them.", "values": {"electron_mass_mₑ": 0.48, "electron_masses_by_direction_mₑ": {"in the ab plane": 0.36, "along c": 1.6}, "electron_density_of_states_mass_mₑ": 1.2, "effective_density_of_conduction_states_at_300_K_per_cm3": 3.5e+19, "distance_to_the_next_conduction_band_of_its_spin_eV": 0.0, "hole_mass_mₑ": "over 50", "hole_masses_by_direction_mₑ": {"in the ab plane": 40, "along c": "over 50"}, "hole_density_of_states_mass_mₑ": 31, "effective_density_of_valence_states_at_300_K_per_cm3": 4.3e+21, "distance_to_the_next_valence_band_of_its_spin_eV": 0.0}, "structure": {"cell": {"a": 4.435, "c": 11.096}, "sites": [["Ce", "2d", "1/3", "2/3", 0.1481], ["Ge", "1a", 0, 0, 0], ["At", "2d", "1/3", "2/3", 0.6565]], "relaxed_in": "r²SCAN+rVV10", "starting_structure": "a guess, made by putting other elements into another crystal's structure, with its cell estimated from like compounds, by learned potentials and a fit to DFT's volumes"}, "ground_state": {"method": "r²SCAN+rVV10", "program": "dft", "energy_above_hull_meV_per_atom": 0, "magnetic_order": "antiferromagnetic", "kind_of_order_is_decided_in_this_method": false}, "notes_on_the_results": {"notes": ["Holes: 39.6 mₑ in the ab plane and 1800 along c, with a harmonic mean of 59. Their density-of-states mass, with all bands and valleys, is 30.7 mₑ. At the edge's own wavevector, the next band of its spin lies 0.02 eV lower. Among the states within 0.1 eV of the edge, that vertical distance falls to zero.", "HSE06 puts a band edge in another valley, so the masses may differ from these.", "The gap of these bands, 0.16 eV, is well under HSE06's, 0.67, so their edges may be other states than the real ones, or have other shapes.", "The conduction band may be cerium's 4f, which r²SCAN misplaces.", "The magnetic cell is twice as large as the crystal's primitive cell. That folds the bands, so the next band can be the same one, brought from another wavevector.", "The remaining notes are on the crystal's structure and ground state.", "Five compounds that might be among its lowest competing phases went uncalculated, so the energy above the hull may be too low.", "The magnetic order is undecided, since the states that were compared may fill their orbitals differently."], "on_the_method": {"known_error": "We have no test on magnets or on bands as narrow as its holes', whose masses depend strongly on the functional, and whose real carriers often hop as small polarons."}}, "run_times": {"this_property": ["r²SCAN+rVV10 single point with band energies, 7 runs (10 atoms, 144 k-points, spin-polarised): from 3.4 min (bands at 260 k-points) to 6.2 min (bands at 320 k-points) on 16 vCPUs (Intel Xeon), summing to 29 min.", "BoltzTraP2, band interpolation and Boltzmann transport (10 atoms, 14 bands, 798 irreducible k-points): 31 s on 4 vCPUs (AMD EPYC).", "Together these used 7.8 vCPU-hours."]}}